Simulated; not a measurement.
{"formula": "SnO2", "space_group": "P4_2/mnm", "property": "point defect", "of": {"defect": "Ru on Sn's site"}, "method": {"name": "r²SCAN supercell at one k-point, searched from several starting structures in PBEsol, corrected for its size, and set against HSE06's band edges, with the energies of the states that are stable or nearly so from a larger supercell of 144 atoms", "program": "VASP 6.6.1, with our DFT code for the band edges and the permittivity, and pydefect 0.10.1 for the correction", "known_error": "Twenty-nine levels of Ti to Cu, nearly all in tetrahedral semiconductors, were 0.2 eV from measured ones on average, but both in gaps of over 3.5 eV were 0.8 too high; formation energies were 0.5 eV off for Schottky and Frenkel pairs, nearly all in halides, and a like calculation of neutral oxygen vacancies was 0.8 eV off; those tests had no larger supercell and no 4d or 5d guest."}, "notes": ["Charges from +2 to −4 were calculated, in a supercell of 72 atoms whose images lie 9.5 Å apart. There, at one mean-value k-point, away from Γ, VASP relaxed 29 defect structures with PBEsol, and then, with r²SCAN, the best at each charge that the defect held. A relaxation stops, often at its first step in the second functional, once it is predicted to gain under 4 meV more in the first or 8 meV in the second, and that gain is counted. One that runs out of steps may have up to 50 meV left. The size correction (after Kumagai and Oba) uses a static permittivity of 9.6 to 11.9 by axis.", "The remaining notes are on the crystal's structure and ground state.", "The gap of an oxide of Zn, Cd, In or tetravalent Sn in r²SCAN is often half the real one."], "caution": "Some of these results are doubtful; see the notes after them.", "values": {"host_band_gap_eV": 2.84, "stable_charges": [2, 1, 0], "transition_levels": [{"charges": "+2/+1", "above_valence_band_eV": 0.41, "below_conduction_band_eV": 2.43}, {"charges": "+1/0", "above_valence_band_eV": 1.69, "below_conduction_band_eV": 1.15}], "formation_energy_with_fermi_level_at_valence_band_top_eV": {"+2": -1.67, "+1": -1.27, "0": 0.42, "-1": 3.82}, "formation_energy_with_fermi_level_in_mid_gap_eV": 0.15, "growth_for_these_energies": {"favours_the_defect": "most", "chemical_potentials_from_elements_at_0_K_eV": {"Ru": 0.0, "Sn": -2.03}, "in_equilibrium_with": ["solid RuO₂ from the Materials Project"]}, "unpaired_electrons": {"+2": null, "+1": 3, "0": 2}, "capture_of_a_carrier": {"charge_before": 0, "captures": "hole", "zero_phonon_line_eV": 1.69, "relaxation_energy_eV": 0.59, "mean_phonon_energy_meV": 72, "huang_rhys_factor": 8.1, "classical_barrier_to_nonradiative_capture_eV": 0.52, "emission_peak_if_radiative_eV": 1.1, "emission_width_at_300_K_eV": 0.52}}, "structure": {"cell": {"a": 4.76, "c": 3.201}, "sites": [["Sn", "2a", 0, 0, 0], ["O", "4f", 0.3059, 0.3059, 0]], "relaxed_in": "r²SCAN", "starting_structure": "a measured one from the Crystallography Open Database"}, "ground_state": {"method": "r²SCAN", "program": "our DFT code", "energy_above_hull_meV_per_atom": 0, "magnetic_order": "none"}, "notes_on_the_results": {"notes": ["Aligned by the mean electrostatic potential, HSE06's valence-band top lies 0.90 eV below r²SCAN's, and its conduction-band bottom 0.15 eV above r²SCAN's, whose gap is 1.80 eV with the supercell's settings. These values leave out spin–orbit coupling, which hardly changes the ground state's gap. Unless it is said below, a deep level stays put while those edges move, so its depth changes by that edge's shift.", "With r²SCAN, VASP also relaxed the states that are stable or nearly so in a larger supercell, of 144 atoms whose images lie 13.5 Å apart, and corrected them likewise. That changed their energies by +0.14 eV at +2, +0.05 eV at +1 and +0.01 eV at 0. The results include those changes, while the structures, the relaxation that follows a capture and any other state's energy are the first cell's. Counting from the valence-band top, the first cell alone gave (+2/+1) at 0.50 eV; (+1/0) at 1.73 eV.", "At a charge of 0, with two unpaired electrons and 80% of the atoms' spin on one Ru, it has 6 O at 1.99 to 2.02 Å, where Sn had 6 O at 2.06 Å. At a charge of +1, with three unpaired electrons and 75% of the atoms' spin on one Ru, it has 6 O at 1.97 Å, where Sn had 6 O at 2.06 Å. At a charge of +2, with two unpaired electrons and 66% of the atoms' spin on one Ru, it has 6 O at 1.94 Å, where Sn had 6 O at 2.06 Å.", "At a charge of 0 the defect can capture a hole from the valence-band top, which frees 1.69 eV. The atoms then move, by 1.0 amu^½ Å in mass-weighted distance, and give 0.59 eV to phonons, so the emission peaks at 1.10 eV. Of that relaxation, 0.30 eV is the correction for the cell's size, mostly for the ions' polarisation beyond it. The motion and its forces are only those within the cell. By the forces that set off that motion, the phonons' mean energy is 72 meV, and so the Huang–Rhys factor is 8.1. That makes the band 0.48 eV wide at half its height in the cold, and 0.52 eV at 300 K. The two states' parabolas cross 0.52 eV up, which is the classical barrier to capture without light. Any error in HSE06's gap passes into these energies. Stiff modes rule the phonons' mean energy, so the Huang–Rhys factor is a lower bound. This isn't the light of a transition within Ru's own d or f shells, which wasn't calculated. The hole is taken from its band's edge, though by this method it first traps itself in this crystal, by 0.19 eV, which would lower the zero-phonon line by as much. In our tests in GaN, this method's emission peaks were 0.15 to 0.9 eV too low.", "Where Ru has a partly filled d or f shell, its levels are less sure, since r²SCAN misplaces such a shell. The spin isn't settled, since in the first supercell, with no unpaired electrons the charge of +2 lies only about 0.10 eV higher than with two.", "With the Fermi level at the valence-band top, the formation energy is 8.34 eV at a charge of −2 and 17.62 eV at −4. By these runs those charges are never stable, and in a larger cell the defect may not keep them.", "O₂ is taken as no richer than at 1000 K and 1 bar, and all else is at 0 K. With the Fermi level less than 1.27 eV above the valence-band top its energy is below zero, so it would form until it had pushed the Fermi level back.", "The level (+2/+1) lies inside r²SCAN's own valence band, and would leave the gap if it moved with that edge to HSE06's. Each charge's spin was chosen at a k-point that splits degenerate levels, and in PBEsol unless another came close there, so a higher one may be the true one. Only the nearest neighbours are listed, so longer bonds may be left out. HSE06 often makes so wide a gap too narrow, by a few tenths of an eV or, in the widest, by over 2 eV, so levels may lie further from one edge or both than is given, and one just inside the true gap may be missed. The edges' error also passes into the formation energies of charged states, and of those with a shallow or localised carrier.", "The functionals r²SCAN and HSE06 agree that this defect can turn positive (a donor level), but not on its charges: in r²SCAN it is stable at a charge of +2, +1 and 0; in HSE06 at +1 and 0. A level counts here however deep it is, and needn't dope the crystal. Further charges may be stable in HSE06. The one level that can be compared is (+1/0): r²SCAN and HSE06 put it 60% and 45% of the way up their gaps, and differ by 15% of the gap. These results aren't independent: the hybrid starts from r²SCAN's structures and spins and tries no other charge, and r²SCAN takes HSE06's band edges. The defect wasn't calculated in DD-RSH-CAM.", "Across a series of dopants on Sn's site in this crystal, r²SCAN, HSE06 and DD-RSH-CAM only partly agree on the trend of the levels that all three give as values. Among 12 dopants, 15 pairs of those levels have the same charges and lie at least 5% of the gap apart in some functional, and all three put 10 of these pairs in the same order. That leaves out any level that one of them doesn't settle, on which they may agree less. On whether a dopant can turn positive, negative, both or neither anywhere in the gap, they agree for 8 of the 12 whose stable charges all three give."]}, "run_times": {"this_property": ["Our DFT code, r²SCAN single point (6 atoms, 175 k-points): 2 s on 4 vCPUs (AMD EPYC).", "Our DFT code, HSE06 single point (6 atoms, 175 k-points): 9 s on 16 vCPUs (AMD EPYC).", "Our DFT code, r²SCAN single point with band energies (6 atoms, 250 k-points, bands at 4 k-points): 5 s on 4 vCPUs (AMD EPYC).", "Our DFT code, r²SCAN DFPT Γ-point phonons, permittivity and Born charges with their ground state (6 atoms, 192 k-points, further k-points of its own for the field's response): 4 s on one H100 GPU.", "pydefect, finite-size charge corrections, 35 runs: 2 to 4 s each on 4 vCPUs (AMD EPYC), summing to 94 s.", "Its runs, timed or not, include those on the perfect crystal, and any on an element, but not those behind its hull of competing phases."]}}